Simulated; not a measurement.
{"formula": "Na2Ta4O11", "space_group": "R-3c", "property": "the gap and the moments in a hybrid functional", "method": {"name": "a hybrid functional, starting from the crystal as relaxed in r²SCAN", "program": "dft", "settings": {"hybrid": "PBE0"}, "run_in": "PBE0", "as_run": ["The DFT code calculated the crystal as relaxed in r²SCAN, with no atom moved, in PBE0, which has 25% exact exchange at every range, with the rest of exchange and correlation from PBE."], "in_general": "Bands and any moments are made self-consistent in the hybrid from the ground state's magnetic order, with atoms held and without spin–orbit coupling. The less a crystal screens, the more exact exchange it needs. In our tests against 125 nonmagnetic solids' measured gaps, HSE06 was mostly nearer where PBE0 gave under 5 eV, which averaged 0.5 too wide. PBE0 was nearer above. Beyond 6.5 eV both fell short. The DFT code gives the levels and the moments, and our own scripts find the band edges among them."}, "notes": ["The DFT code calculated the crystal as relaxed in r²SCAN, with no atom moved, in PBE0, which has 25% exact exchange at every range, with the rest of exchange and correlation from PBE."], "structure": {"cell": {"a": 6.212, "c": 36.685}, "sites": [["Na", "12c", 0, 0, 0.1655], ["Ta", "6b", 0, 0, 0], ["Ta", "18e", 0.3633, 0, 0.25], ["O", "12c", 0, 0, 0.0939], ["O", "18e", 0.752, 0, 0.25], ["O", "36f", 0.0319, 0.2775, 0.5307]], "relaxed_in": "r²SCAN", "starting_structure": "a measured one from the Crystallography Open Database"}, "values": {"band_gap_by_PBE0_in_eV": 5.81}, "notes_on_the_results": {"notes": ["Band gap (PBE0): 5.81 eV, indirect, from Γ to the zone-boundary point k = (0, 0.5, 1). The least direct gap is 5.94 eV, at the zone-boundary point k = (0, 0.5, 1). r²SCAN's own gap is 4.01 eV, and its least direct gap is 4.12 eV. Here k is in the reciprocal axes of the conventional cell."]}, "run_times": {"this_calculation": ["PBE0 single point with band energies (34 atoms, 16 k-points, bands at 2 k-points): 44 s on 16 vCPUs (Intel Xeon)."]}}